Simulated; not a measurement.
{"formula": "Sr2Pd4Sb3As", "space_group": "P-4m2", "property": "relaxed structure and formation energy", "method": {"name": "r²SCAN", "program": "dft", "known_error": "On compounds other than oxides and halides in our tests, it missed measured formation enthalpies by 0.06 eV per atom and volumes by 1.6% on average. Its competing phases and elements may have used any of our builds. Put on one zero, their energies agreed within 0.13 meV per atom in nine of ten, but about one magnetic run in fifty ended in another state."}, "notes": ["A learned potential took the relaxation's first steps, and DFT finished it. No distortion of lower symmetry was looked for, except any that an order of spins or orbitals brings, so the crystal may be unstable against one.", "The values with spin–orbit coupling rest on a further run, with no atom moved. All the others leave it out.", "The hull is built from a list of measured and predicted phases of these elements, in the same method. Most of those were relaxed by a learned potential and then loosely by DFT, which in a few left the potential's cell as it was.", "In our tests the cohesive energies of 22 transition metals missed by 0.4 eV per atom on average, and a compound carries its elements' errors in proportion.", "The states at the Fermi level are averaged over about 0.1 eV.", "A label such as Pd1 counts that element's sites, in the structure's order.", "Our list of phases has no other structure of this formula, so none was compared."], "values": {"formation_energy_eV_per_atom": -0.827, "energy_above_hull_meV_per_atom": 12, "cohesive_energy_eV_per_atom": 3.88, "band_gap_eV": 0.0, "states_at_fermi_level_per_eV_per_atom": 0.43, "unenhanced_sommerfeld_coefficient_mJ_per_K2_per_mol_of_atoms": 1.0, "density_g_per_cm3": 7.63, "volume_Å3_per_atom": 22.66, "magnetic_order": "none", "formation_energy_with_spin_orbit_eV_per_atom": -0.822, "band_gap_with_spin_orbit_eV": 0.0, "states_at_fermi_level_with_spin_orbit_per_eV_per_atom": 0.43, "dimensions_of_bonding": 3, "is_polar": false, "nearest_neighbours_Å": {"Pd–As": 2.64, "Pd–Sb": 2.64, "Sr–Sb": 3.5}, "neighbours": {"Sr": "6 Sb (2 at 3.50 and 4 at 3.52 Å), 2 As at 3.50 Å and 8 Pd (4 at 3.52 and 4 at 3.55 Å) [1 more Sb at 4.02 Å]", "Pd1 and Pd2": "4 Sb at 2.69 Å, 4 Pd at 3.28 Å and 4 Sr at 3.52 Å", "Pd3": "3 Sb at 2.64 Å, 2 As at 2.64 Å and 4 Sr at 3.55 Å", "Sb1": "4 Pd at 2.64 Å and 4 Sr at 3.50 Å", "Sb2": "5 Pd (1 at 2.64 and 4 at 2.69 Å) and 4 Sr at 3.52 Å [1 more Sr at 4.02 Å]", "As": "4 Pd at 2.64 Å and 4 Sr at 3.50 Å [distorted AsPd₄Sr₄ triangular dodecahedron]"}, "lowest_mixture_of_other_formulas": [{"formula": "SrPd2Sb2", "space_group": "P4/nmm", "share_of_atoms": 0.5, "formation_energy_eV_per_atom": -0.828, "structure_is_from": "the Materials Project"}, {"formula": "SrPd2SbAs", "space_group": "P4/nmm", "share_of_atoms": 0.5, "formation_energy_eV_per_atom": -0.85, "structure_is_from": "OQMD"}], "energy_above_that_mixture_meV_per_atom": 12}, "structure": {"cell": {"a": 4.637, "c": 10.539}, "sites": [["Sr", "2g", 0, 0.5, 0.2516], ["Pd", "1a", 0, 0, 0], ["Pd", "1b", 0.5, 0.5, 0], ["Pd", "2g", 0, 0.5, 0.6191], ["Sb", "1c", 0.5, 0.5, 0.5], ["Sb", "2g", 0, 0.5, 0.8698], ["As", "1d", 0, 0, 0.5]], "relaxed_in": "r²SCAN", "before_relaxation": {"source": "a calculated one from the Alexandria database", "space_group": "P-4m2", "cell": {"a": 4.663, "c": 10.623}, "sites": [["Sr", "2g", 0, 0.5, 0.2498], ["Pd", "1a", 0, 0, 0], ["Pd", "1b", 0.5, 0.5, 0], ["Pd", "2g", 0, 0.5, 0.62], ["Sb", "1c", 0.5, 0.5, 0.5], ["Sb", "2g", 0, 0.5, 0.8696], ["As", "1d", 0, 0, 0.5]]}}, "notes_on_the_results": {"notes": ["The formation energy is relative to fcc Sr (ferromagnetic in r²SCAN, unlike the real metal; the moments lower that metal by about 8 meV per Sr atom), fcc Pd (ferromagnetic in r²SCAN, unlike the real metal; the moments lower that metal by about 10 meV per Pd atom), rhombohedral Sb and black As (not its usual form).", "No lower state came from starting with parallel or opposed spins."]}, "run_times": {"relaxation_and_ground_state": ["The learned potential PET-MAD, first guess at the structure, which DFT may not use (10 atoms): 18 s on 4 vCPUs (AMD EPYC).", "r²SCAN single point, 8 runs: from 15 s (10 atoms, 144 k-points, light settings) to 60 s (20 atoms, 72 k-points, spin-polarised, light settings) on 4 vCPUs (AMD EPYC), summing to 3.5 min.", "r²SCAN single point, 2 runs (20 atoms, 72 k-points, spin-polarised, light settings): 23 to 35 s each on 16 vCPUs (AMD EPYC).", "r²SCAN relaxation, 2 runs (10 atoms): 12 s (192 k-points, 5 steps) and 16 s (384 k-points, 4 steps) on 16 vCPUs (AMD EPYC).", "r²SCAN single point with band energies (10 atoms, 196 k-points, bands at 121 k-points): 16 s on 16 vCPUs (AMD EPYC).", "r²SCAN single point with density of states (10 atoms, 147 k-points, 1,176-point k-mesh for the density of states): 16 s on 16 vCPUs (AMD EPYC).", "r²SCAN+SOC single point with density of states (10 atoms, 147 k-points, 1,176-point k-mesh for the density of states): 48 s on 16 vCPUs (AMD EPYC).", "Together these used 60 vCPU-minutes."]}}